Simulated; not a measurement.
{"formula": "Ba2CrO4", "space_group": "P2_1/c", "property": "refractive index and optical absorption", "method": {"name": "r²SCAN+U by independent particles, moved to HSE06's gap, without excitons, local fields, phonons or spin–orbit coupling", "program": "dft", "known_error": "We have no test on magnets, and in our tests on 54 other crystals with direct gaps over 1.2 eV, it missed the refractive index measured below the gap by 3% on average."}, "notes": ["In a magnet one shift for all transitions is crude, and those within an ion's own shell, which colour many such crystals, are missing.", "The onsets share the error of HSE06's gap. In our tests on 44 magnetic insulators of 3d metals, HSE06 missed the measured gap, mostly an edge of absorption, by 0.7 eV on average, and was usually too wide.", "The remaining notes are on the crystal's structure and ground state.", "In our tests on oxides, the gap in r²SCAN with a U missed measured ones by 0.5 eV on average, and was about as often too wide as too narrow.", "r²SCAN+U can choose the wrong magnetic order, or give one to a crystal that really has none."], "caution": "The crystal's structure or ground state is in some doubt; see the notes after the results.", "values": {"refractive_index_at_long_wavelengths": 1.94, "electronic_permittivity": 3.75, "refractive_index_at_589_nm": 1.98, "refractive_index_at_589_nm_by_polarisation": {"at 8° from c": 1.94, "nearly perpendicular to the bc plane": 1.98, "along b": 2.02}, "birefringence_at_long_wavelengths": 0.072, "birefringence_at_589_nm": 0.08, "abbe_number": 27, "onset_of_direct_absorption_at_1_per_μm_eV": 3.64, "onset_above_band_gap_eV": 0.21, "onset_of_direct_absorption_at_10_per_μm_eV": 3.79, "direct_absorption_at_589_nm_per_μm": 0, "efficiency_of_an_ideal_solar_cell_0.5_μm_thick_by_direct_absorption_percent": 0.8}, "structure": {"cell": {"a": 5.973, "b": 7.636, "c": 11.802, "beta": 117.62}, "sites": [["Ba", "4e", 0.0358, -0.0024, 0.3036], ["Ba", "4e", 0.3156, 0.6533, 0.5742], ["Cr", "4e", 0.3367, 0.2184, 0.5803], ["O", "4e", 0.1476, 0.178, 0.1403], ["O", "4e", 0.2199, 0.1848, 0.9246], ["O", "4e", 0.2993, 0.5089, 0.0758], ["O", "4e", 0.3451, 0.7169, 0.3346]], "relaxed_in": "r²SCAN+U (U = 1 eV on Cr)", "starting_structure": "a guess, made by putting other elements into another crystal's structure, and relaxing or resizing it with learned potentials"}, "ground_state": {"method": "r²SCAN+U", "program": "dft", "energy_above_hull_meV_per_atom": 0, "magnetic_order": "antiferromagnetic", "kind_of_order_is_decided_in_this_method": false}, "notes_on_the_results": {"notes": ["Every transition is moved up by 1.45 eV, which makes the least direct gap 3.50 eV, as in HSE06. The band gap in HSE06 is 3.42 eV, and without phonons nothing is absorbed between the two.", "The transition across r²SCAN+U's least direct gap, at Γ, is forbidden or nearly so: its Kane energy 2|p|²/m is under 0.01 eV. No transition at that point up to 3.0 eV higher has a mean Kane energy of 1 eV.", "Some polarisation reaches 1 per μm at 3.61 eV, and at 3.72 eV all of them do, a spread of 0.11 eV. The first polarisation lies along a and the last along b, 90° apart.", "Up to 10 eV, the mean ε₂, smoothed by 0.1 eV, has peaks of 1.2 at 3.9 eV, 0.40 at 4.9 eV, 5.0 at 7.2 eV and 5.7 at 8.3 eV.", "The remaining notes are on the crystal's structure and ground state.", "The magnetic order is undecided, since the lowest states are too close to rank with confidence.", "The gap depends on the order: in r²SCAN+U and on the same k-points, another state, with a net moment of 1.0 μB per formula unit, has a gap that is 0.12 eV narrower."]}, "run_times": {"this_property": ["HSE06 single point with band energies (28 atoms, 18 k-points, bands at 6 k-points, spin-polarised): 82 s on 16 vCPUs (AMD EPYC).", "r²SCAN+U single point with independent-particle optics (28 atoms, 90 k-points, 45-point k-mesh for the optics, 272 bands, k·p interpolation between the k-points, spin-polarised): 2.9 min on 16 vCPUs (AMD EPYC).", "r²SCAN+U single point with independent-particle optics (28 atoms, 90 k-points, 1 k-point for the optics, 103 empty bands, spin-polarised): 2.6 min on 16 vCPUs (AMD EPYC).", "Together these used 1.8 vCPU-hours."]}}